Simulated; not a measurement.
{"formula": "NaEuSiO4", "space_group": "Pnma", "property": "magnetic ordering temperature, exchange couplings and magnons", "method": {"name": "r²SCAN+U (U = 5.4 eV on Eu) linear response, with a classical Monte Carlo", "program": "The DFT code and UppASD 6.0.2", "known_error": "Our tests had too few crystals with such spins to give its error."}, "notes": ["These values belong to the calculated collinear order, which may well not be the real one, and another order would have others.", "The spins are turned slightly, with all the electrons free to relax, and the energy is mapped on E = −Σ J e·e over pairs of unit vectors, so a positive J favours parallel spins.", "The response is on a k-mesh of 64 points, with 292 empty bands and a smearing of 0.05 eV.", "The Curie–Weiss temperature is much rougher than an ordering temperature, and can have the wrong sign where couplings compete.", "With the same couplings, quantum spins S would have mean-field and Curie–Weiss temperatures (S + 1)/S times as large as these classical ones.", "The model leaves out the spins' dipolar energy, which matters where they order at a few kelvin.", "With a U the couplings and magnons may still be too strong. Classical spins order too low, which can hide that in the temperature.", "The remaining notes are on the crystal's structure and ground state.", "r²SCAN puts Eu's filled 4f levels too high, which narrows the gap of a compound of divalent Eu or closes it, and its volume can be 5% too small. It also binds trivalent Eu too weakly, by about 0.6 eV for each Eu atom beyond its usual error, in our test against measurement.", "Beside the open 4f shell of trivalent Ce, Eu or Yb, the gap in r²SCAN usually opens at the 4f levels, and was 4 to 8 times too narrow in our tests on five oxides.", "r²SCAN can choose the wrong magnetic order, or give one to a crystal that really has none."], "caution": "Some of these results are doubtful; see the notes after them.", "values": {"curie_temperature_K": null}, "structure": {"cell": {"a": 11.26, "b": 6.59, "c": 5.122}, "sites": [["Na", "4a", 0, 0, 0], ["Eu", "4c", 0.2193, 0.25, 0.4859], ["Si", "4c", 0.404, 0.25, 0.9319], ["O", "4c", 0.0396, 0.25, 0.6778], ["O", "4c", 0.3942, 0.25, 0.2468], ["O", "8d", 0.1662, 0.5559, 0.2961]], "relaxed_in": "r²SCAN", "starting_structure": "a guess, made by putting other elements into another crystal's structure, and relaxing or resizing it with learned potentials"}, "ground_state": {"method": "r²SCAN", "program": "dft", "energy_above_hull_meV_per_atom": 0, "magnetic_order": "ferromagnetic"}, "notes_on_the_results": {"notes": ["None of the figures below is given as a value, since its Eu has the moment of the trivalent ion, whose real orbital moment cancels its spin, so that the real crystal may lack the model's spins on Eu.", "In this calculation it is an insulator. Its spins are Eu 6.00 μB, with what they induce around them.", "The chief couplings in meV, each with the first atom's number of such neighbours: Eu–Eu +0.02 (4 at 4.23 Å), −0.02 (2 at 5.94 Å), +0.02 (2 at 6.13 Å), −0.03 (2 at 6.59 Å).", "All of one atom's couplings add up to: Eu +0.05 meV. The model fades them out between 7 and 14 Å, and each sum is of the faded ones, though the chief couplings are given whole. Couplings that aren't listed change these sums markedly.", "Cooled in UppASD, the model ends in a spiral with a period of about 15 Å, 0.04 meV per spin below this order. That gain is 61.8% of the cooled state's energy. In that state the Eu–Eu pairs at 4.23 Å that are parallel in this order have a mean cosine of +0.17, and the Eu–Eu pairs at 6.59 Å that are parallel in this order have a mean cosine of −0.94.", "In a classical Monte Carlo (UppASD) the cooled state orders at 0.31 K, against 0.50 K in mean field. That state isn't the collinear order that was calculated. Couplings from small turns may not hold so far from the calculated order, so they suggest only that turning some spins would lower it. The Curie–Weiss temperature is +0.19 K for these classical spins.", "In our tests this response put near neighbours' couplings up to about 4 meV too far in favour of the order that it started from. With couplings as weak as these, that can decide whether the order is stable, and raise its temperature and its magnons' energies and speeds.", "The remaining notes are on the crystal's structure and ground state.", "Learned potentials relaxed some other structures of this formula and put them higher, and DFT didn't calculate them, so one may still be lower.", "Its Eu has a moment of about 6 μB, which marks it as trivalent, or nearly so. The real trivalent ion has no moment in its ground state, since its orbital moment, which is left out here, cancels its spin. r²SCAN also puts its one empty majority-spin 4f level at or just above the Fermi level, which closes any real gap or makes it far too narrow."]}, "run_times": {"this_property": ["r²SCAN+U single point (28 atoms, 40 k-points, spin-polarised, light settings): 20 s on 16 vCPUs (Intel Xeon).", "r²SCAN+U single point with exchange couplings (28 atoms, 64 k-points, spin-polarised): 22 min on 16 vCPUs (Intel Xeon).", "UppASD, classical Heisenberg Monte Carlo temperature scan with the model's ground state (4 spins and 232 couplings per cell, supercells of some thousands of spins): 59 s on 16 vCPUs (AMD EPYC).", "Together these used 6.3 vCPU-hours."]}}